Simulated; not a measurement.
{"formula": "CaMgSiO4", "space_group": "Pnma", "property": "vacancy", "of": {"defect": "Mg vacancy", "charge": 0}, "method": {"name": "r²SCAN supercell, relaxed in a fixed cell", "program": "dft", "known_error": "In 25 pure metals the vacancy's energy was 0.3 eV from the measured one on average and up to 1.1 eV off, and five vacancies other than O's in compounds with a gap were 0.2 to 1.1 eV too low; no alloy or metallic compound was checked, and of magnetic compounds only two oxides, whose O vacancies were 0.3 and 0.9 eV too high."}, "notes": ["It is in a supercell of 112 atoms that repeats every 11.5 Å.", "In the compound the chemical potential of Mg is at most its element's, and wherever it is lower, the vacancy costs less by as much.", "Only the neutral defect was calculated, though in a crystal with a gap a charged one may cost less.", "The remaining notes are on the crystal's structure and ground state.", "The gap in r²SCAN is typically 20 to 30% too narrow, by our tests."], "caution": "Some of these results are doubtful; see the notes after them.", "structure": {"cell": {"a": 11.091, "b": 6.366, "c": 4.815}, "sites": [["Ca", "4c", 0.2236, 0.25, 0.4777], ["Mg", "4a", 0, 0, 0], ["Si", "4c", 0.4194, 0.25, 0.911], ["O", "4c", 0.0518, 0.25, 0.7476], ["O", "4c", 0.4232, 0.25, 0.2469], ["O", "8d", 0.1469, 0.5448, 0.2723]], "relaxed_in": "r²SCAN", "starting_structure": "a measured one from the Crystallography Open Database"}, "values": {"formation_energy_with_its_atom_put_in_its_element_eV": 9.67, "the_same_with_no_atom_moved_eV": 10.34, "element_as": "hcp Mg (space group P6_3/mmc)", "change_of_net_moment_muB": 2.0}, "ground_state": {"method": "r²SCAN", "program": "dft", "energy_above_hull_meV_per_atom": 0, "magnetic_order": "none"}, "notes_on_the_results": {"notes": ["Relaxing moves the nearest atoms: 6 O by 0.12 to 0.27 Å outwards.", "The crystal's gap in r²SCAN is 5.46 eV, and the vacancy leaves 2.0 empty states in it, about 0.4 eV above the valence band. Its filled levels lie up to about 0.2 eV above the valence band.", "Many real oxides, nitrides and halides trap a hole on one or two anions beside a cation's vacancy, and a functional without exact exchange tends to spread it. So such a vacancy's empty levels may lie much deeper in the gap, and nothing here shows that it is a shallow acceptor.", "A learned potential (PET-OMat) gave DFT its first guess, and found no other low minimum by pushing the atoms around this vacancy. Four further starting structures for DFT had a new bond between two of the vacancy's anions. Those gave no clearly lower form. Also relaxed: the same site from a starting structure with bonded anions, 0.83 eV higher (its largest move is O's 0.87 Å, its shortest new contact is O–O at 1.50 Å and its highest filled level lies about 0.6 eV above the valence band); the same site from a starting structure with bonded anions, 1.52 eV higher (its largest move is O's 0.96 Å, its shortest new contact is O–O at 1.57 Å and its highest filled level lies about 0.9 eV above the valence band); the same site from a starting structure with bonded anions, 1.56 eV higher (its largest move is O's 1.51 Å, its shortest new contact is O–O at 1.50 Å and its highest filled level lies about 0.8 eV above the valence band).", "The remaining notes are on the crystal's structure and ground state.", "Learned potentials relaxed some other structures of this formula and put them higher, and DFT didn't calculate them, so one may still be lower."]}, "run_times": {"this_property": ["The learned potential PET-OMat, relaxations of a supercell with a vacancy (111 atoms, 1 defect position): 2.4 min on 16 vCPUs (AMD EPYC).", "r²SCAN relaxation in a fixed cell, 8 runs (4 k-points): from 32 s (112 atoms, 5 steps) to 1.9 min (111 atoms, 10 steps) on 16 vCPUs (Intel Xeon), summing to 11 min.", "r²SCAN single point, 16 runs (111 atoms, spin-polarised): from 38 s to 98 s (both of those: 4 k-points) on 16 vCPUs (Intel Xeon), summing to 17 min.", "r²SCAN single point, 2 runs (28 atoms): 19 s (16 k-points) and 21 s (64 k-points) on 4 vCPUs (Intel Xeon 6975P-C).", "Together these used 8.0 vCPU-hours.", "Its runs, timed or not, include those on the perfect crystal, but not any shared ones behind its element's energy."]}}